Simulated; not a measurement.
{"formula": "Ca5AlTi3NbSi5O25", "space_group": "P-1", "property": "relaxed structure and formation energy", "method": {"name": "r²SCAN", "program": "dft", "known_error": "On oxides and halides in our tests, it missed measured formation enthalpies by 0.07 eV per atom and volumes by 1% on average. Its competing phases and elements may have used any of our builds. Put on one zero, their energies agreed within 0.13 meV per atom in nine of ten, but about one magnetic run in fifty ended in another state."}, "notes": ["A learned potential took the relaxation's first steps, and DFT finished it. No distortion of lower symmetry was looked for, except any that an order of spins or orbitals brings, so the crystal may be unstable against one.", "The hull is built from a list of measured and predicted phases of these elements, in the same method. Most of those were relaxed by a learned potential and then loosely by DFT, which in a few left the potential's cell as it was.", "In our tests the cohesive energies of 22 transition metals missed by 0.4 eV per atom on average, and a compound carries its elements' errors in proportion.", "A label such as Ca1 counts that element's sites, in the structure's order.", "Our list of phases has no other structure of this formula, so none was compared.", "The relaxed crystal is itself among the listed phases, one from the Materials Project.", "In a wide-gap oxide of Ti, V, Nb, Ta, Mo or W, the gap in r²SCAN is typically 0 to 15% below the measured edge of absorption, by our tests."], "caution": "Some of these results are doubtful; see the notes after them.", "structure": {"cell": {"a": 5.425, "b": 7.036, "c": 24.909, "alpha": 84.68, "beta": 86.02, "gamma": 76.28}, "sites": [["Ca", "2i", 0.0628, 0.3836, 0.1342], ["Ca", "2i", 0.1384, 0.0099, 0.2671], ["Ca", "2i", 0.2551, 0.8077, 0.5321], ["Ca", "2i", 0.3426, 0.3905, 0.6662], ["Ca", "2i", 0.4629, 0.1888, 0.9346], ["Al", "2i", 0.1978, 0.9003, 0.3993], ["Ti", "1a", 0, 0, 0], ["Ti", "1c", 0, 0.5, 0], ["Ti", "2i", 0.3984, 0.8029, 0.7994], ["Ti", "2i", 0.4007, 0.3007, 0.8009], ["Nb", "2i", 0.2026, 0.3979, 0.4003], ["Si", "2i", 0.0455, 0.8864, 0.136], ["Si", "2i", 0.1529, 0.5145, 0.2627], ["Si", "2i", 0.2525, 0.277, 0.5381], ["Si", "2i", 0.35, 0.9217, 0.6634], ["Si", "2i", 0.4461, 0.6879, 0.9359], ["O", "2i", 0.0329, 0.1542, 0.5385], ["O", "2i", 0.0415, 0.9399, 0.8226], ["O", "2i", 0.0783, 0.0658, 0.6488], ["O", "2i", 0.098, 0.2366, 0.9859], ["O", "2i", 0.0953, 0.4173, 0.3233], ["O", "2i", 0.1004, 0.9853, 0.0758], ["O", "2i", 0.1014, 0.1583, 0.413], ["O", "2i", 0.118, 0.3357, 0.7511], ["O", "2i", 0.1615, 0.4608, 0.577], ["O", "2i", 0.167, 0.2448, 0.8634], ["O", "2i", 0.2344, 0.5558, 0.937], ["O", "2i", 0.2411, 0.3379, 0.2225], ["O", "2i", 0.2816, 0.4602, 0.0497], ["O", "2i", 0.295, 0.6411, 0.3869], ["O", "2i", 0.3007, 0.8217, 0.7241], ["O", "2i", 0.3007, 0.565, 0.8135], ["O", "2i", 0.3042, 0.377, 0.477], ["O", "2i", 0.3173, 0.7365, 0.15], ["O", "2i", 0.3583, 0.8623, 0.9772], ["O", "2i", 0.3665, 0.6437, 0.263], ["O", "2i", 0.43, 0.9547, 0.3382], ["O", "2i", 0.4392, 0.7401, 0.6232], ["O", "2i", 0.4751, 0.8657, 0.4479], ["O", "2i", 0.5013, 0.0377, 0.7864], ["O", "2i", 0.4992, 0.7857, 0.8755]], "relaxed_in": "r²SCAN", "before_relaxation": {"source": "a calculated one from the Materials Project", "space_group": "P-1", "cell": {"a": 5.487, "b": 7.131, "c": 25.188, "alpha": 84.54, "beta": 85.86, "gamma": 76}, "sites": [["Ca", "2i", 0.0623, 0.3826, 0.1341], ["Ca", "2i", 0.1427, 0.0125, 0.2668], ["Ca", "2i", 0.2528, 0.8072, 0.5319], ["Ca", "2i", 0.3433, 0.3941, 0.6669], ["Ca", "2i", 0.4605, 0.1867, 0.9348], ["Al", "2i", 0.2, 0.9009, 0.399], ["Ti", "1a", 0, 0, 0], ["Ti", "1c", 0, 0.5, 0], ["Ti", "2i", 0.3961, 0.8001, 0.7996], ["Ti", "2i", 0.3996, 0.2976, 0.8012], ["Nb", "2i", 0.2037, 0.3984, 0.4003], ["Si", "2i", 0.0473, 0.8875, 0.1358], ["Si", "2i", 0.1542, 0.5153, 0.2623], ["Si", "2i", 0.2532, 0.276, 0.5383], ["Si", "2i", 0.3463, 0.922, 0.6637], ["Si", "2i", 0.4462, 0.6876, 0.9359], ["O", "2i", 0.0354, 0.1528, 0.5389], ["O", "2i", 0.0396, 0.9385, 0.8231], ["O", "2i", 0.0717, 0.0621, 0.6497], ["O", "2i", 0.0955, 0.2368, 0.9859], ["O", "2i", 0.0975, 0.4179, 0.323], ["O", "2i", 0.1014, 0.9848, 0.0754], ["O", "2i", 0.1029, 0.1578, 0.4131], ["O", "2i", 0.119, 0.3383, 0.7511], ["O", "2i", 0.1622, 0.4588, 0.5774], ["O", "2i", 0.1631, 0.2443, 0.8633], ["O", "2i", 0.2366, 0.5548, 0.9374], ["O", "2i", 0.2428, 0.3387, 0.2223], ["O", "2i", 0.2796, 0.4575, 0.0499], ["O", "2i", 0.2966, 0.6423, 0.3867], ["O", "2i", 0.2991, 0.8216, 0.7244], ["O", "2i", 0.3014, 0.5641, 0.8137], ["O", "2i", 0.3039, 0.3768, 0.4774], ["O", "2i", 0.3211, 0.7406, 0.1496], ["O", "2i", 0.3583, 0.8624, 0.977], ["O", "2i", 0.365, 0.6455, 0.2624], ["O", "2i", 0.4361, 0.9533, 0.3382], ["O", "2i", 0.4366, 0.7408, 0.6235], ["O", "2i", 0.4724, 0.8645, 0.4483], ["O", "2i", 0.4967, 0.0372, 0.7866], ["O", "2i", 0.4986, 0.7841, 0.8755]]}}, "values": {"formation_energy_eV_per_atom": -3.284, "energy_above_hull_meV_per_atom": 3, "cohesive_energy_eV_per_atom": 6.51, "band_gap_eV": 3.44, "density_g_per_cm3": 3.63, "volume_Å3_per_atom": 11.48, "magnetic_order": "none", "dimensions_of_bonding": 3, "is_polar": false, "nearest_neighbours_Å": {"Si–O": 1.62, "Al–O": 1.82, "Ti–O": 1.86, "Nb–O": 1.89, "Ca–O": 2.25}, "neighbours": {"Ca1 and Ca2": "9 O (7 at 2.26 to 2.63 and 2 at 3.15 to 3.26 Å) and 1 Si at 3.03 to 3.05 Å [2 more O at 3.54 to 3.59 Å]", "Ca3 and Ca5": "8 O (7 at 2.25 to 2.73 and 1 at 3.10 to 3.17 Å) and 1 Si at 3.06 Å [more O from 3.27 Å]", "Ca4": "8 O at 2.27 to 3.05 Å [2 more O at 3.43 to 3.47 Å]", "Al": "6 O at 1.82 to 1.99 Å [AlO₆ octahedron]", "Ti1, Ti2, Ti3 and Ti4": "6 O at 1.86 to 2.03 Å [TiO₆ octahedron]", "Nb": "6 O at 1.89 to 2.06 Å [NbO₆ octahedron]", "Si1, Si2, Si3, Si4 and Si5": "4 O at 1.62 to 1.66 Å [SiO₄ tetrahedron, angles 103 to 114°]", "O1 and O21": "1 Si at 1.63 Å, 1 Al at 1.98 to 1.99 Å (Si–O–Al 127 to 129°) and 2 Ca at 2.39 to 2.46 Å", "O2, O10, O11, O12, O19 and O20": "1 Si at 1.63 to 1.64 Å, 1 Ti at 2.01 to 2.03 Å (Si–O–Ti 125 to 128°) and 2 Ca at 2.40 to 2.63 Å", "O3 and O23": "1 Si at 1.62 Å, 1 Al at 1.94 to 1.95 Å (Si–O–Al 142°) and 2 Ca (1 at 2.39 to 2.41 and 1 at 3.05 to 3.10 Å)", "O4, O16 and O24": "2 Ti at 1.86 to 1.87 Å (141 to 142° apart) and 1 Ca at 2.25 to 2.26 Å", "O5": "1 Si at 1.64 Å, 1 Nb at 2.03 Å (Si–O–Nb 142°) and 2 Ca at 2.45 and 3.26 Å", "O6, O8, O13 and O18": "1 Si at 1.63 to 1.64 Å, 1 Ti at 1.98 to 1.99 Å (Si–O–Ti 140 to 142°) and 2 Ca (1 at 2.40 to 2.43 and 1 at 3.15 to 3.23 Å)", "O7 and O14": "1 Al at 1.82 Å, 1 Nb at 1.89 Å (Al–O–Nb 142 to 144°) and 1 Ca at 2.27 Å", "O9 and O22": "1 Si at 1.65 to 1.66 Å, 1 Nb at 2.03 to 2.06 Å (Si–O–Nb 128°) and 2 Ca at 2.45 to 2.74 Å", "O15 and O25": "1 Si at 1.63 to 1.64 Å, 1 Ti at 1.97 to 2.00 Å (Si–O–Ti 142 to 143°) and 1 Ca at 2.40 Å", "O17": "1 Si at 1.65 Å, 1 Nb at 2.01 Å (Si–O–Nb 143°) and 1 Ca at 2.44 Å"}, "shortest_distances_of_other_pairs_Å": {"Al–Si": 3.24, "Ti–Si": 3.26, "Ca–Al": 3.27, "Nb–Si": 3.32, "Ca–Ti": 3.35, "Ca–Nb": 3.43, "Ti–Ti": 3.51, "Al–Nb": 3.51, "Ca–Ca": 3.72, "Si–Si": 3.8}, "lowest_mixture_of_other_formulas": [{"formula": "CaTiSiO5", "space_group": "P2_1/c", "share_of_atoms": 0.6, "formation_energy_eV_per_atom": -3.323, "structure_is_from": "the Materials Project"}, {"formula": "Ca3Al2Si3O12", "space_group": "Ia-3d", "share_of_atoms": 0.25, "formation_energy_eV_per_atom": -3.313, "structure_is_from": "the Materials Project"}, {"formula": "CaNb2O6", "space_group": "Pbcn", "share_of_atoms": 0.113, "formation_energy_eV_per_atom": -3.127, "structure_is_from": "the Materials Project"}, {"formula": "SiO2", "space_group": "P3_221", "share_of_atoms": 0.037, "formation_energy_eV_per_atom": -3.021, "structure_is_from": "the Materials Project"}], "energy_above_that_mixture_meV_per_atom": 3}, "notes_on_the_results": {"notes": ["Through its 8 to 9 O, each Ca shares edges with 3 Ca, 0 to 2 Al, 0 to 4 Ti, 0 to 2 Nb and 2 to 3 Si, and corners with 0 to 1 Ca, 0 to 1 Al, 0 to 2 Ti, 0 to 1 Nb and 2 to 3 Si. Through its 6 O, Al shares edges with 4 Ca, and corners with 2 Ca, 2 Nb and 4 Si. Through their 6 O, Ti1, Ti2 and Ti4 each share edges with 4 Ca, and corners with 2 Ca, 2 Ti (Ti–O–Ti 141 to 142°) and 4 Si. Through its 6 O, Ti3 shares edges with 4 Ca, and corners with 2 Ti (Ti–O–Ti 141 to 142°) and 4 Si. Through its 6 O, Nb shares edges with 4 Ca, and corners with 1 Ca, 2 Al and 4 Si. Through its 4 O, each Si shares edges with 2 to 3 Ca, and corners with 2 to 3 Ca, 0 to 2 Al, 0 to 4 Ti and 0 to 2 Nb.", "The formation energy is relative to fcc Ca, fcc Al, ω-Ti (lower in r²SCAN than its usual form), bcc Nb, diamond Si and O₂ molecules.", "No moments survive from a start with parallel spins.", "Whether the band gap is direct is left open, since the calculated cell is nearly 5 copies of a smaller one, whose bands it folds together."]}, "run_times": {"relaxation_and_ground_state": ["The learned potential PET-MAD, first guess at the structure, which DFT may not use (80 atoms): 45 s on 4 vCPUs (AMD EPYC).", "r²SCAN single point (80 atoms, 18 k-points, spin-polarised): 26 s on 16 vCPUs (AMD EPYC).", "r²SCAN single point (80 atoms, 48 k-points): 5 s on one H100 GPU.", "r²SCAN relaxation (80 atoms, 18 k-points, 7 steps): 41 s on 16 vCPUs (Intel Xeon).", "r²SCAN single point with band energies (80 atoms, 18 k-points, bands at 73 k-points): 76 s on 16 vCPUs (AMD EPYC).", "r²SCAN single point with band energies, 2 runs (80 atoms, 18 k-points): 4 s (bands at 15 k-points) and 5 s (bands at 52 k-points) on one H100 GPU.", "Together these used 41 vCPU-minutes and 13 s of an H100."]}}